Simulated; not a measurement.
{"material": "amorphous Co₇₅Hf₁₄B₁₁", "nominal_atomic_percent": {"B": 11.0, "Co": 75.0, "Hf": 14.0}, "how_its_cells_were_made": "The learned potential PET-OMat-S 1.0 cooled 4 melts of about 100 atoms (starting temperature 3600 to 4000 K) at 99 to 110 K/ps, with its pressure corrected to DFT's, to 45% of their starting temperature, and then to 300 K in a few ps. VASP, in r²SCAN at one k-point, with collinear spin from a ferromagnetic start, then relaxed each glass's atoms and volume at 0 K. So fast a quench leaves more disorder than a real glass has, and the composition may really crystallise or unmix.", "cell": "Number 4 of 4. One cell's values scatter about the glass's.", "atoms_in_the_cell": {"B": 11, "Co": 75, "Hf": 14}, "structure": {"method": "A learned potential's quench, relaxed in r²SCAN by VASP.", "cubic_cell_side_angstrom": 10.514, "positions_angstrom": {"B": [[1.09, 7.91, 8.96], [4.06, 9.12, 7.42], [6.32, 7.34, 0.47], [7.77, 3.2, 7.72], [1.2, 4.71, 0.59], [4.69, 4.72, 9.59], [7.63, 8.94, 3.49], [1.09, 0.7, 0.56], [3.23, 8.47, 0.7], [2.4, 4.6, 6.29], [5.9, 0.4, 4.14]], "Co": [[10.19, 2.1, 9.89], [2.54, 3.26, 4.6], [5.52, 8.81, 3.85], [2.85, 10.37, 0.25], [0.3, 9.46, 4.99], [5.5, 5.6, 1.32], [4.46, 1.9, 4.42], [4.03, 6.7, 10.22], [0.55, 8.8, 7.29], [0.03, 5.67, 3.88], [7.96, 3.63, 9.74], [8.97, 7.69, 4.2], [2.06, 1.48, 9.22], [2.56, 0.51, 4.69], [7.73, 1.68, 0.38], [1.19, 8.4, 0.55], [8.52, 1.27, 8.35], [9.17, 9.54, 8.84], [0.46, 3.96, 5.52], [9.6, 0.09, 0.6], [6.89, 10.13, 2.1], [8.75, 2.26, 6.02], [9.45, 10.05, 3.08], [1.5, 2.78, 0.68], [5.91, 1.79, 2.28], [0.83, 10.04, 9.34], [1.72, 6.22, 9.79], [9.03, 10.37, 6.42], [4.73, 7.84, 1.86], [6.89, 7.3, 2.48], [10.09, 4.76, 9.83], [4.98, 7.89, 6.0], [1.14, 4.0, 2.71], [5.04, 7.55, 8.41], [4.59, 6.54, 3.79], [5.95, 4.06, 8.03], [8.35, 5.46, 8.31], [6.43, 5.11, 3.57], [1.49, 3.69, 8.96], [3.33, 4.87, 8.15], [8.1, 5.86, 0.46], [7.04, 9.43, 5.45], [6.31, 5.75, 9.55], [4.19, 2.7, 9.0], [3.65, 2.06, 0.74], [7.41, 10.01, 10.27], [6.39, 1.82, 8.88], [10.48, 6.14, 1.26], [8.59, 5.69, 2.79], [2.38, 5.65, 4.52], [4.58, 10.28, 5.76], [9.25, 3.51, 3.65], [9.84, 7.2, 9.47], [3.21, 4.43, 0.28], [2.34, 10.19, 6.96], [9.8, 3.35, 7.83], [5.67, 3.34, 0.27], [0.02, 1.71, 2.07], [7.47, 7.77, 9.35], [0.29, 1.05, 7.49], [6.5, 6.41, 7.16], [6.8, 6.99, 4.88], [8.34, 1.67, 2.48], [5.15, 8.99, 10.35], [2.91, 8.67, 9.12], [2.32, 1.79, 2.71], [6.81, 2.95, 4.12], [0.53, 7.89, 3.02], [5.41, 0.76, 0.14], [0.55, 7.24, 5.47], [1.32, 10.06, 2.49], [7.3, 3.83, 1.81], [9.57, 3.73, 1.28], [7.94, 0.69, 4.45], [4.16, 0.33, 8.57]], "Hf": [[8.91, 8.26, 1.27], [4.14, 10.39, 2.43], [4.83, 4.77, 5.76], [2.91, 2.24, 6.83], [4.25, 3.83, 2.7], [0.38, 5.67, 7.49], [2.84, 7.03, 7.05], [6.45, 9.69, 7.89], [6.19, 1.8, 6.33], [8.21, 4.78, 5.74], [2.76, 8.48, 4.38], [8.68, 7.76, 6.84], [2.5, 6.41, 1.93], [0.28, 1.54, 4.62]]}}, "density": {"method": "The volume that VASP's r²SCAN gave after the learned potential's quench.", "known_error": "Against 31 measured amorphous metals it was 3% high on average, and its root-mean-square error in a change was 9%.", "g_per_cm3": 10.1}}